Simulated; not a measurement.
{"material": "amorphous SiO₂/largely crystalline HfO₂ with an oxide layer of Ac", "family": "dipole layers between amorphous silica and largely crystalline hafnia", "design": {"dopant": "Ac", "codopant": null, "share": 50}, "added_cations_1e14_per_cm2": {"Ac": 7.26}, "method": "Learned potentials made this structure. NEP89 quenched the two films, and PET-MAD relaxed them, and then, with every mass set to 25 u, melted the middle of the stack at 5000 K, held it at 3200 K for 4.5 ps, cooled it to 1400 K in 9 ps and then to 100 K, and relaxed it. r²SCAN at 500 eV (PAW, Γ point, dipole correction) then relaxed it for up to 12 steps, towards 0.12 eV/Å. Atoms tagged 0 stayed where the potentials put them, and those tagged 2 moved as one body. The undoped stacks' and crystalline oxides' values were calculated beforehand in the DFT code, with the same PAW files. A threshold shift is the vacuum step of a blank, which is the same stack with a layer of HfO₂, less this stack's.", "check_against_measurements": "This method missed its check: for six elements, differences between mean shifts were 0.32 V off, where 0.25 was allowed and predicting no change gives 0.44. That supports a large change's direction, and not its size. The other quantities are unchecked. No measured shift was compared for Ac.", "limits": "There is no silicon channel, gate metal or fixed charge, and the layer was put at the interface by hand. The potentials have no explicit long-range electrostatics. PET-MAD's energies favour large dipoles more than r²SCAN's do, so it probably exaggerates differences between layers. The slab's free faces can set its gap. The melt's height is fixed by an assumed volume for each oxide, which the added thickness mostly repeats.", "note": "This is one small glass. Its step scatters from glass to glass by 0.6 to 1.2 V, depending on the layer, so only the mean of many is a prediction. A state's shares are as the DFT code divides it among the atoms, and another division would give other shares.", "zero_of_the_shifts": "The blank only adds HfO₂ to HfO₂, which should shift nothing, yet its vacuum step lies 0.26 ± 0.05 V from that of the stack with no layer, for an unknown cause. So the zero of these shifts is unsure by about that much, and those from the blank were mostly more negative than the measured ones.", "threshold_shift_of_all_cells_V": {"mean": -0.705, "standard_error": 0.076, "cells": 128, "mean_from_the_stack_with_no_layer": -0.44}, "r2SCAN": {"vacuum_step_hafnia_less_silica_eV": -1.087, "slab_gap_eV": 3.931, "highest_filled_state_shares": {"Si": 0.0, "O": 0.94, "Hf": 0.01, "Ac": 0.05}, "lowest_empty_state_shares": {"Si": 0.01, "O": 0.5, "Hf": 0.46, "Ac": 0.04}, "threshold_shift_V": -0.779, "largest_force_left_eV_per_angstrom": 0.115, "dopants": {"Ac": {"effective_coordination_number": 5.79, "oxygen_bond_angstrom": 2.543, "share_of_its_oxygens_on_Si": 0.5, "share_of_its_oxygens_on_Hf": 0.5}}, "Si_O_Si_bridges": 42, "oxygens_on_one_Si": 12, "O_O_bonds": 0}, "structure_from_the_learned_potentials": {"cell_angstrom": [10.5, 10.5, 30.0], "elements": "Si O O O O Si O Si O O O O O O O O Si O O O O Si Si O Si Si Si Si O O O O O O O O O Si O O O Si Si O O O Si O Si Si Si Si O O Si O O O O O O O Si Si O O Si Si O Si O O O O O O O Hf O O O O O O Hf Hf Hf Hf Hf Hf Hf O O Hf Hf Hf Hf Hf Hf Hf Hf Hf Hf O O O O O Hf O O O Hf O O Hf O O O O O O O O O O O O O Hf O O Hf O O O O O Hf O O O O O O O O Ac O O O O Ac O Ac O Ac Ac Ac O Ac O O Ac", "tags": "00000110011001011111111110001000100000011011111001110100100101001111111022111212111212111222212111111221221221112122111222122212221122221112211211111111111111111111", "positions_angstrom": [[9.438, 1.567, 7.395], [3.667, 6.087, 7.554], [10.252, 8.343, 5.774], [7.912, 2.169, 7.547], [0.241, 3.894, 8.676], [3.015, 8.571, 12.911], [5.563, 2.98, 11.768], [0.986, 3.529, 7.302], [6.335, 0.138, 7.309], [7.252, 5.026, 10.858], [6.884, 0.773, 11.141], [3.45, 8.221, 9.077], [4.907, 9.695, 5.417], [1.426, 1.593, 11.155], [9.073, 8.654, 8.273], [0.164, 0.196, 17.315], [1.96, 6.082, 11.677], [9.614, 0.508, 11.07], [1.335, 5.842, 10.203], [7.935, 1.027, 15.83], [2.468, 10.035, 12.547], [6.519, 6.461, 10.611], [8.294, 1.128, 11.819], [2.803, 7.484, 11.731], [10.46, 5.142, 9.668], [6.342, 1.71, 7.664], [2.511, 9.424, 8.487], [1.383, 8.343, 5.978], [2.231, 7.888, 14.208], [2.467, 2.821, 7.425], [5.47, 8.047, 7.358], [5.261, 2.635, 6.848], [8.419, 2.74, 12.114], [9.355, 0.16, 6.614], [1.267, 4.969, 6.628], [10.402, 2.577, 6.539], [9.43, 6.233, 9.014], [3.481, 10.419, 5.829], [10.253, 1.352, 8.788], [1.57, 10.146, 9.612], [5.354, 6.414, 9.512], [2.72, 5.62, 6.308], [8.977, 0.559, 14.697], [9.814, 4.53, 11.047], [5.795, 1.946, 9.193], [5.999, 6.949, 12.062], [1.152, 6.642, 14.354], [7.583, 8.795, 6.029], [6.082, 9.27, 6.494], [5.561, 1.727, 10.781], [5.664, 7.468, 13.555], [9.098, 7.723, 9.567], [2.229, 6.995, 5.544], [8.254, 0.271, 13.226], [9.071, 9.065, 6.685], [2.196, 9.582, 5.259], [10.355, 7.202, 15.106], [1.453, 8.596, 7.584], [3.56, 4.339, 5.641], [7.584, 7.617, 10.22], [3.37, 10.364, 7.469], [9.979, 8.178, 10.807], [4.518, 7.212, 8.366], [3.714, 2.834, 6.328], [2.862, 2.095, 13.25], [8.465, 5.175, 13.231], [2.775, 1.074, 12.004], [8.386, 4.371, 11.826], [10.259, 1.438, 14.444], [0.457, 0.746, 10.114], [4.115, 0.958, 11.067], [3.457, 1.497, 5.398], [0.289, 9.81, 22.715], [3.794, 2.037, 22.923], [1.799, 5.359, 15.051], [7.24, 0.862, 18.493], [3.444, 3.34, 18.812], [7.292, 0.564, 24.304], [2.054, 2.144, 16.635], [7.288, 9.81, 22.716], [10.398, 6.222, 19.896], [5.579, 3.284, 21.076], [1.994, 3.163, 21.149], [5.54, 6.971, 24.734], [7.182, 4.377, 20.438], [3.792, 0.563, 24.302], [2.171, 3.993, 17.423], [8.981, 7.556, 19.401], [1.842, 7.188, 19.522], [2.04, 8.402, 23.199], [9.041, 3.155, 23.219], [9.039, 4.529, 24.688], [2.042, 1.714, 24.739], [0.01, 8.826, 16.7], [5.541, 8.401, 23.199], [0.315, 10.019, 20.569], [2.397, 0.344, 17.488], [7.321, 10.497, 20.321], [5.671, 7.293, 19.436], [3.742, 4.158, 20.632], [3.851, 9.751, 20.596], [7.29, 5.821, 24.314], [3.79, 5.821, 24.313], [5.384, 8.433, 21.089], [9.04, 6.97, 24.734], [5.539, 9.775, 24.666], [2.015, 6.086, 17.852], [2.038, 4.529, 24.688], [5.542, 3.153, 23.22], [7.381, 3.808, 18.536], [8.895, 7.77, 17.385], [2.204, 0.216, 19.532], [0.29, 5.82, 24.312], [3.71, 8.135, 19.148], [3.789, 4.561, 22.734], [0.291, 0.564, 24.302], [4.398, 0.29, 17.162], [7.21, 8.838, 19.199], [0.328, 8.62, 18.982], [0.29, 4.562, 22.732], [5.54, 4.529, 24.688], [7.291, 4.563, 22.733], [1.979, 8.642, 21.098], [0.291, 2.039, 22.924], [9.043, 9.774, 24.667], [2.039, 6.97, 24.732], [5.097, 5.451, 19.795], [3.791, 7.284, 22.917], [0.29, 7.284, 22.916], [9.041, 8.4, 23.199], [7.503, 6.324, 19.982], [9.024, 3.642, 20.962], [2.042, 3.153, 23.219], [9.042, 1.713, 24.741], [7.29, 7.284, 22.916], [7.293, 2.039, 22.925], [9.794, 3.92, 15.914], [0.572, 3.635, 18.747], [0.428, 4.375, 20.594], [5.544, 1.713, 24.741], [2.042, 9.776, 24.667], [2.285, 5.634, 20.625], [9.168, 8.76, 21.016], [3.786, 9.809, 22.714], [6.4, 3.68, 15.488], [6.979, 7.995, 14.325], [2.034, 8.964, 16.742], [9.32, 2.194, 17.774], [2.693, 4.843, 12.339], [4.553, 8.672, 13.438], [9.321, 0.752, 20.206], [5.364, 0.484, 20.388], [4.6, 3.883, 13.687], [5.81, 7.359, 17.418], [3.694, 6.934, 16.354], [5.024, 6.243, 14.371], [8.001, 5.324, 15.724], [0.653, 3.41, 13.833], [5.458, 2.718, 17.45], [3.877, 4.44, 16.428], [6.7, 9.607, 16.839], [9.398, 9.525, 15.096], [0.684, 6.367, 12.793], [9.049, 8.094, 12.949]]}, "structure_after_r2SCAN": {"cell_angstrom": [10.5, 10.5, 30.0], "elements": "Si O O O O Si O Si O O O O O O O O Si O O O O Si Si O Si Si Si Si O O O O O O O O O Si O O O Si Si O O O Si O Si Si Si Si O O Si O O O O O O O Si Si O O Si Si O Si O O O O O O O Hf O O O O O O Hf Hf Hf Hf Hf Hf Hf O O Hf Hf Hf Hf Hf Hf Hf Hf Hf Hf O O O O O Hf O O O Hf O O Hf O O O O O O O O O O O O O Hf O O Hf O O O O O Hf O O O O O O O O Ac O O O O Ac O Ac O Ac Ac Ac O Ac O O Ac", "tags": "00000110011001011111111110001000100000011011111001110100100101001111111022111212111212111222212111111221221221112122111222122212221122221112211211111111111111111111", "positions_angstrom": [[9.438, 1.567, 7.395], [3.667, 6.087, 7.554], [10.252, 8.343, 5.774], [7.912, 2.169, 7.547], [0.241, 3.894, 8.676], [3.048, 8.504, 12.787], [5.605, 2.945, 11.722], [0.986, 3.529, 7.302], [6.335, 0.138, 7.309], [7.29, 4.954, 10.712], [6.887, 0.735, 11.033], [3.45, 8.221, 9.077], [4.907, 9.695, 5.417], [1.431, 1.572, 11.132], [9.073, 8.654, 8.273], [0.142, 0.084, 17.194], [1.997, 6.024, 11.567], [9.615, 0.461, 11.026], [1.353, 5.844, 10.094], [7.887, 0.995, 15.672], [2.456, 9.956, 12.44], [6.571, 6.404, 10.553], [8.281, 1.074, 11.747], [2.863, 7.411, 11.612], [10.46, 5.141, 9.653], [6.342, 1.71, 7.664], [2.511, 9.424, 8.487], [1.383, 8.343, 5.978], [2.295, 7.791, 14.079], [2.467, 2.821, 7.425], [5.47, 8.047, 7.358], [5.261, 2.635, 6.848], [8.451, 2.685, 12.042], [9.355, 0.16, 6.614], [1.267, 4.969, 6.628], [10.402, 2.577, 6.539], [9.43, 6.233, 9.014], [3.481, 10.419, 5.829], [10.253, 1.352, 8.788], [1.574, 10.148, 9.587], [5.398, 6.409, 9.46], [2.72, 5.62, 6.308], [8.94, 0.476, 14.579], [9.839, 4.489, 11.016], [5.76, 1.943, 9.16], [6.037, 6.834, 12.006], [1.195, 6.558, 14.222], [7.583, 8.795, 6.029], [6.082, 9.27, 6.494], [5.559, 1.697, 10.749], [5.661, 7.411, 13.464], [9.136, 7.725, 9.566], [2.229, 6.995, 5.544], [8.204, 0.182, 13.12], [9.071, 9.065, 6.685], [2.196, 9.582, 5.259], [10.418, 7.165, 14.973], [1.453, 8.596, 7.584], [3.56, 4.339, 5.641], [7.637, 7.591, 10.249], [3.37, 10.364, 7.469], [10.053, 8.188, 10.764], [4.518, 7.212, 8.366], [3.714, 2.834, 6.328], [2.869, 1.995, 13.22], [8.439, 5.156, 13.13], [2.785, 1.011, 11.958], [8.38, 4.319, 11.753], [10.252, 1.299, 14.3], [0.456, 0.726, 10.106], [4.121, 0.909, 11.014], [3.457, 1.497, 5.398], [0.268, 9.688, 22.491], [3.772, 1.914, 22.699], [1.817, 5.255, 14.897], [7.213, 0.769, 18.333], [3.353, 3.254, 18.573], [7.271, 0.442, 24.08], [1.992, 2.058, 16.397], [7.266, 9.688, 22.493], [10.381, 6.102, 19.732], [5.561, 3.135, 20.852], [1.968, 3.018, 20.943], [5.518, 6.848, 24.511], [7.154, 4.26, 20.215], [3.77, 0.44, 24.079], [2.076, 3.928, 17.12], [8.963, 7.434, 19.227], [1.808, 7.041, 19.335], [2.019, 8.279, 22.976], [9.02, 3.032, 22.995], [9.017, 4.406, 24.465], [2.02, 1.592, 24.515], [0.008, 8.718, 16.563], [5.519, 8.278, 22.975], [0.315, 9.907, 20.335], [2.365, 0.278, 17.264], [7.308, 10.397, 20.107], [5.689, 7.143, 19.254], [3.715, 3.997, 20.373], [3.832, 9.601, 20.357], [7.268, 5.698, 24.09], [3.768, 5.699, 24.09], [5.341, 8.278, 20.895], [9.018, 6.847, 24.511], [5.518, 9.653, 24.442], [1.905, 6.017, 17.64], [2.017, 4.406, 24.464], [5.52, 3.03, 22.996], [7.4, 3.75, 18.324], [8.871, 7.631, 17.22], [2.191, 0.08, 19.332], [0.268, 5.698, 24.089], [3.7, 7.959, 18.936], [3.767, 4.438, 22.51], [0.27, 0.442, 24.079], [4.356, 0.187, 16.994], [7.202, 8.719, 19.035], [0.307, 8.484, 18.782], [0.268, 4.44, 22.509], [5.519, 4.407, 24.464], [7.269, 4.44, 22.509], [1.961, 8.515, 20.892], [0.269, 1.917, 22.7], [9.022, 9.651, 24.444], [2.018, 6.848, 24.509], [5.117, 5.296, 19.604], [3.769, 7.162, 22.694], [0.268, 7.161, 22.692], [9.019, 8.277, 22.976], [7.505, 6.209, 19.851], [9.002, 3.512, 20.761], [2.021, 3.031, 22.996], [9.02, 1.59, 24.517], [7.269, 7.161, 22.693], [7.271, 1.916, 22.701], [9.879, 3.874, 15.782], [0.568, 3.548, 18.543], [0.406, 4.243, 20.37], [5.522, 1.591, 24.518], [2.02, 9.653, 24.444], [2.278, 5.483, 20.414], [9.175, 8.634, 20.825], [3.764, 9.687, 22.491], [6.393, 3.626, 15.372], [6.955, 7.941, 14.265], [2.023, 8.906, 16.54], [9.319, 2.119, 17.554], [2.714, 4.75, 12.163], [4.596, 8.649, 13.272], [9.32, 0.629, 20.024], [5.338, 0.331, 20.219], [4.564, 3.85, 13.662], [5.867, 7.19, 17.264], [3.687, 6.895, 16.263], [4.979, 6.22, 14.274], [7.985, 5.272, 15.681], [0.625, 3.297, 13.629], [5.426, 2.588, 17.293], [3.845, 4.37, 16.275], [6.758, 9.46, 16.624], [9.288, 9.436, 15.038], [0.721, 6.301, 12.668], [9.038, 8.001, 12.886]]}, "run_times": ["melt and quench of 2 cells with the learned potential PET-MAD, 64 runs (164 atoms): 2,915 to 5,634 s each on 4 vCPUs (AMD EPYC, Intel Xeon).", "r²SCAN relaxation, 128 runs (164 atoms): 361 to 2,056 s each on 16 vCPUs (AMD EPYC, Intel Xeon).", "HSE06 single point, 4 runs (164 atoms): 862 to 1,192 s each on 16 vCPUs (AMD EPYC)."]}